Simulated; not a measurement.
{"series": "Selective deposition: APTES [(3-aminopropyl)triethoxysilane] on each surface", "what_changes": "the surface", "about": "These values are gathered from the members' own records, and the series may have further members that aren't given here. A pair of members is compared in the methods that have both. The methods disagree on it if two put it in opposite orders, each by more than any stated margin, and it's otherwise too close to tell if one is within that margin. Signs are counted likewise. A percentage is null where the mean size is within the margin. Agreement between methods doesn't show that they're right.", "quantities": [{"quantity": "the whole molecule's adsorption energy, in eV", "methods_and_checks": ["Plane-wave PAW DFT on slabs in the DFT code. Learned potentials proposed the structures, r²SCAN+rVV10 converged them, and any other method is a single point on those. Energies have no zero-point terms. The fastest of the searched reactions is taken for each member, by transition-state theory at 250 °C and 10 Pa, so its sort can change along the series. No rate can exceed the gas's collisions with a site. A star marks what is bound to the surface, and an amorphous face is one small patch, whose sites may not be typical. A product can fall back until its by-product leaves, or until a further step uses it up, which is assumed to take a second. An H atom that splits off an arriving molecule on a metal is assumed not to return. This method's transition states missed our check against measurements: r²SCAN+rVV10 put 18 of 19, mostly of small molecules on silicon and metals, lower against the gas than experiments do, and was off by 0.38 eV on average (76% of their mean size, or 3.7 decades in a rate at 250 °C), and rev-vdW-DF2 by 0.30 eV (59%). A second check judged r²SCAN+rVV10's mean errors by pass marks that we fixed beforehand. Its measurements are mostly of small molecules, and its desorptions mostly of weakly bound ones, near 200 K. The 55 free-energy barriers to desorption from metals were 22% off, mostly too high, which passes, but is no better than guessing one value for all (rev-vdW-DF2 was 30% off, mostly too low, and misses). Without Au and Ag r²SCAN+rVV10's error is 32%, which would miss. The 31 on bare oxides and graphite were 18% off, which passes (rev-vdW-DF2 was 29% off, and misses). The 20 prefactors of desorption were 1.5 decades off, mostly too high, which only just passes, but is no better than guessing one value for all. The 16 free-energy barriers to a first reaction on metals were 26% off, mostly too low, which misses (rev-vdW-DF2 was 26% off, mostly too low, and misses). The 14 free-energy barriers to a layer's decomposition on metals were 51% off, mostly too high, which misses, and is no better than guessing one value for all (rev-vdW-DF2 was 50% off, and misses). The worst was four times too high, in a perfect layer that left its fragments no free site, and 3 more layers gave no value. The 10 chances that a precursor reacts at a collision were 4.2 decades off, too high in 8, which misses, and is no better than guessing one value for all (rev-vdW-DF2 was 4.0 decades off, too high in 8, and misses). About half of those references are our estimates from the dose that saturates a face, whereas the calculation is for its best site. The 12 chances that H₂ or CH₄ reacts at a collision with a metal were 1.6 decades off, too high in 12, which passes (rev-vdW-DF2 was 1.0 decades off, too high in 10, and passes). The 43 full layers' densities were 27% off, which misses. On metals the outcome was right for 42 of 43 molecules that react on heating, and 18 of 27 that leave whole, which misses. Another 5 of its slowest cases hadn't ended. No rate was checked for a precursor of Mo, Ru or Hf, on a native oxide, or for any precursor on a layer. These are calculated steps on ideal slabs, and no forecast of whether or where a film grows, even where the methods agree. A rule that we built on such steps called 22 of 50 published cases of selective deposition rightly (44%), where always saying “no selectivity” gets 25."], "members": [{"member": "amorphous Al₂O₃ with 7.2 OH per nm²", "note": "The bound molecule comes within 2.9 Å of its periodic image, so its energy includes that contact.", "r²SCAN+rVV10": -2.31, "rev-vdW-DF2": -2.08, "optB88-vdW": -2.49, "HSE06-D3(BJ)": -2.34, "ωB97M-V": -2.4}, {"member": "amorphous HfO₂ with 6.7 OH per nm²", "r²SCAN+rVV10": -2.09, "rev-vdW-DF2": -1.78, "optB88-vdW": -2.16, "HSE06-D3(BJ)": -2.25, "ωB97M-V": -2.19}, {"member": "amorphous SiO₂ with 4.1 OH per nm²", "r²SCAN+rVV10": -1.75, "rev-vdW-DF2": -1.67, "optB88-vdW": -2.03, "HSE06-D3(BJ)": -1.82, "ωB97M-V": -1.76}, {"member": "amorphous Si₃N₄ with 4.3 NH₂ and 4.3 NH per nm²", "note": "The bound molecule comes within 2.4 Å of its periodic image, so its energy includes that contact.", "r²SCAN+rVV10": -1.37, "rev-vdW-DF2": -1.25, "optB88-vdW": -1.55, "HSE06-D3(BJ)": -1.45, "ωB97M-V": -1.42}, {"member": "bare Cu(111)", "note": "Its cell is the wider one.", "r²SCAN+rVV10": -1.88, "rev-vdW-DF2": -1.53, "optB88-vdW": -1.74}, {"member": "bare Ru(0001)", "note": "The bound molecule comes within 2.4 Å of its periodic image, so its energy includes that contact.", "r²SCAN+rVV10": -2.63, "rev-vdW-DF2": -2.12, "optB88-vdW": -2.25}, {"member": "bare TiN(100)", "note": "The bound molecule comes within 2.7 Å of its periodic image, so its energy includes that contact.", "r²SCAN+rVV10": -2.99, "rev-vdW-DF2": -2.52, "optB88-vdW": -2.8}, {"member": "bare W(110)", "note": "One of its paths starts from a minimum at about -3.2 eV in r²SCAN+rVV10, which lies below the bound molecule but wasn't counted as whole. A molecule that settles there is held more firmly, and may face higher barriers, than is given.", "r²SCAN+rVV10": -2.89, "rev-vdW-DF2": -2.46, "optB88-vdW": -2.54}, {"member": "methylated amorphous SiO₂ (a model of SiOCH), with 2.8 Si–CH₃ and 1.4 OH per nm²", "r²SCAN+rVV10": -1.44, "rev-vdW-DF2": -1.29, "optB88-vdW": -1.66, "HSE06-D3(BJ)": -1.56, "ωB97M-V": -1.49}], "agreement": {"margin": 0.03, "all methods": {"on_each_member's_sign": {"agree": 9, "disagree": 0}, "on_each_pair's_order": {"agree": 34, "disagree": 2}}, "rev-vdW-DF2 against r²SCAN+rVV10": {"on_each_member's_sign": {"agree": 9, "disagree": 0}, "on_each_pair's_order": {"agree": 35, "disagree": 1}, "mean_difference": 0.294, "mean_absolute_difference_as_percent_of_the_mean_size": 13.7, "mean_absolute_difference_in_changes_between_members_as_percent_of_their_mean_size": 26.5}, "optB88-vdW against r²SCAN+rVV10": {"on_each_member's_sign": {"agree": 9, "disagree": 0}, "on_each_pair's_order": {"agree": 34, "disagree": 2}, "mean_difference": 0.0144, "mean_absolute_difference_as_percent_of_the_mean_size": 10.3, "mean_absolute_difference_in_changes_between_members_as_percent_of_their_mean_size": 41.6}, "HSE06-D3(BJ) against r²SCAN+rVV10": {"on_each_member's_sign": {"agree": 5, "disagree": 0}, "on_each_pair's_order": {"agree": 10, "disagree": 0}, "mean_difference": -0.092, "mean_absolute_difference_as_percent_of_the_mean_size": 5.1, "mean_absolute_difference_in_changes_between_members_as_percent_of_their_mean_size": 12.3}, "ωB97M-V against r²SCAN+rVV10": {"on_each_member's_sign": {"agree": 5, "disagree": 0}, "on_each_pair's_order": {"agree": 10, "disagree": 0}, "mean_difference": -0.06, "mean_absolute_difference_as_percent_of_the_mean_size": 3.3, "mean_absolute_difference_in_changes_between_members_as_percent_of_their_mean_size": 8.7}}}, {"quantity": "the energy of the fastest reaction's top, from the reactants, in eV", "methods_and_checks": ["Plane-wave PAW DFT on slabs in the DFT code. Learned potentials proposed the structures, r²SCAN+rVV10 converged them, and any other method is a single point on those. Energies have no zero-point terms. The fastest of the searched reactions is taken for each member, by transition-state theory at 250 °C and 10 Pa, so its sort can change along the series. No rate can exceed the gas's collisions with a site. A star marks what is bound to the surface, and an amorphous face is one small patch, whose sites may not be typical. A product can fall back until its by-product leaves, or until a further step uses it up, which is assumed to take a second. An H atom that splits off an arriving molecule on a metal is assumed not to return. This method's transition states missed our check against measurements: r²SCAN+rVV10 put 18 of 19, mostly of small molecules on silicon and metals, lower against the gas than experiments do, and was off by 0.38 eV on average (76% of their mean size, or 3.7 decades in a rate at 250 °C), and rev-vdW-DF2 by 0.30 eV (59%). A second check judged r²SCAN+rVV10's mean errors by pass marks that we fixed beforehand. Its measurements are mostly of small molecules, and its desorptions mostly of weakly bound ones, near 200 K. The 55 free-energy barriers to desorption from metals were 22% off, mostly too high, which passes, but is no better than guessing one value for all (rev-vdW-DF2 was 30% off, mostly too low, and misses). Without Au and Ag r²SCAN+rVV10's error is 32%, which would miss. The 31 on bare oxides and graphite were 18% off, which passes (rev-vdW-DF2 was 29% off, and misses). The 20 prefactors of desorption were 1.5 decades off, mostly too high, which only just passes, but is no better than guessing one value for all. The 16 free-energy barriers to a first reaction on metals were 26% off, mostly too low, which misses (rev-vdW-DF2 was 26% off, mostly too low, and misses). The 14 free-energy barriers to a layer's decomposition on metals were 51% off, mostly too high, which misses, and is no better than guessing one value for all (rev-vdW-DF2 was 50% off, and misses). The worst was four times too high, in a perfect layer that left its fragments no free site, and 3 more layers gave no value. The 10 chances that a precursor reacts at a collision were 4.2 decades off, too high in 8, which misses, and is no better than guessing one value for all (rev-vdW-DF2 was 4.0 decades off, too high in 8, and misses). About half of those references are our estimates from the dose that saturates a face, whereas the calculation is for its best site. The 12 chances that H₂ or CH₄ reacts at a collision with a metal were 1.6 decades off, too high in 12, which passes (rev-vdW-DF2 was 1.0 decades off, too high in 10, and passes). The 43 full layers' densities were 27% off, which misses. On metals the outcome was right for 42 of 43 molecules that react on heating, and 18 of 27 that leave whole, which misses. Another 5 of its slowest cases hadn't ended. No rate was checked for a precursor of Mo, Ru or Hf, on a native oxide, or for any precursor on a layer. These are calculated steps on ideal slabs, and no forecast of whether or where a film grows, even where the methods agree. A rule that we built on such steps called 22 of 50 published cases of selective deposition rightly (44%), where always saying “no selectivity” gets 25."], "members": [{"member": "amorphous Al₂O₃ with 7.2 OH per nm²", "note": "O–H* + APTES → O–Si(OEt)₂(C₃H₈N)* + EtOH. The bound molecule comes within 2.9 Å of its periodic image, so its energy includes that contact.", "r²SCAN+rVV10": -1.04, "rev-vdW-DF2": -0.86, "optB88-vdW": -1.18, "HSE06-D3(BJ)": -1.05, "ωB97M-V": -1.0}, {"member": "amorphous HfO₂ with 6.7 OH per nm²", "note": "O–H* + APTES → O–Si(OEt)₂(C₃H₈N)* + EtOH.", "r²SCAN+rVV10": -1.1, "rev-vdW-DF2": -0.78, "optB88-vdW": -1.12, "HSE06-D3(BJ)": -1.21, "ωB97M-V": -1.08}, {"member": "amorphous SiO₂ with 4.1 OH per nm²", "note": "APTES → SiC₉H₂₃NO₃(H)*, with what it took from the face in brackets. A path with no barrier was found."}, {"member": "amorphous Si₃N₄ with 4.3 NH₂ and 4.3 NH per nm²", "note": "APTES → SiC₉H₂₃NO₃*, with new covalent bonds, with further changes of bonds. Bonds other than its own changed too, and the energies include that. Another reaction is quicker, but mostly turns back (APTES → C₉H₂₂NO₃Si* + H*, by N–H scission, opening one of the face's Si–N bonds). The bound molecule comes within 2.4 Å of its periodic image, so its energy includes that contact.", "r²SCAN+rVV10": 0.12, "rev-vdW-DF2": 0.22, "optB88-vdW": -0.02, "HSE06-D3(BJ)": 0.09, "ωB97M-V": 0.09}, {"member": "bare Cu(111)", "note": "APTES → C₉H₂₂NO₃Si* + H*, by C–H scission. Another proposed path, which might be lower, came to nothing in DFT. Another reaction is quicker, but mostly turns back (APTES → Si(OEt)₂(C₃H₈N)* + OEt*). Its cell is the wider one.", "r²SCAN+rVV10": -0.47, "rev-vdW-DF2": 0.02, "optB88-vdW": -0.1}, {"member": "bare Ru(0001)", "note": "APTES → C₉H₂₂NO₃Si* + H*, by C–H scission. The bound molecule comes within 2.4 Å of its periodic image, so its energy includes that contact.", "r²SCAN+rVV10": -2.24, "rev-vdW-DF2": -1.68, "optB88-vdW": -1.68}, {"member": "bare TiN(100)", "note": "APTES → Si(OEt)₂(C₃H₈N)* + OEt*. Its product is only a shoulder just past the saddle, and no settled form of it was found. The bound molecule comes within 2.7 Å of its periodic image, so its energy includes that contact.", "rev-vdW-DF2": -1.74, "optB88-vdW": -2.06}, {"member": "bare W(110)", "note": "APTES → Si(OEt)₂(C₃H₈N)* + OEt*. One of its paths starts from a minimum at about -3.2 eV in r²SCAN+rVV10, which lies below the bound molecule but wasn't counted as whole. A molecule that settles there is held more firmly, and may face higher barriers, than is given.", "r²SCAN+rVV10": -2.99, "rev-vdW-DF2": -2.6, "optB88-vdW": -2.57}, {"member": "methylated amorphous SiO₂ (a model of SiOCH), with 2.8 Si–CH₃ and 1.4 OH per nm²", "note": "O–H* + APTES → O–Si(OEt)₂(C₃H₈N)* + EtOH.", "r²SCAN+rVV10": -0.24, "rev-vdW-DF2": -0.16, "optB88-vdW": -0.48, "HSE06-D3(BJ)": -0.23, "ωB97M-V": -0.25}]}, {"quantity": "the fastest reaction's barrier from the bound molecule, in eV", "methods_and_checks": ["Plane-wave PAW DFT on slabs in the DFT code. Learned potentials proposed the structures, r²SCAN+rVV10 converged them, and any other method is a single point on those. Energies have no zero-point terms. The fastest of the searched reactions is taken for each member, by transition-state theory at 250 °C and 10 Pa, so its sort can change along the series. No rate can exceed the gas's collisions with a site. A star marks what is bound to the surface, and an amorphous face is one small patch, whose sites may not be typical. A product can fall back until its by-product leaves, or until a further step uses it up, which is assumed to take a second. An H atom that splits off an arriving molecule on a metal is assumed not to return. This method's transition states missed our check against measurements: r²SCAN+rVV10 put 18 of 19, mostly of small molecules on silicon and metals, lower against the gas than experiments do, and was off by 0.38 eV on average (76% of their mean size, or 3.7 decades in a rate at 250 °C), and rev-vdW-DF2 by 0.30 eV (59%). A second check judged r²SCAN+rVV10's mean errors by pass marks that we fixed beforehand. Its measurements are mostly of small molecules, and its desorptions mostly of weakly bound ones, near 200 K. The 55 free-energy barriers to desorption from metals were 22% off, mostly too high, which passes, but is no better than guessing one value for all (rev-vdW-DF2 was 30% off, mostly too low, and misses). Without Au and Ag r²SCAN+rVV10's error is 32%, which would miss. The 31 on bare oxides and graphite were 18% off, which passes (rev-vdW-DF2 was 29% off, and misses). The 20 prefactors of desorption were 1.5 decades off, mostly too high, which only just passes, but is no better than guessing one value for all. The 16 free-energy barriers to a first reaction on metals were 26% off, mostly too low, which misses (rev-vdW-DF2 was 26% off, mostly too low, and misses). The 14 free-energy barriers to a layer's decomposition on metals were 51% off, mostly too high, which misses, and is no better than guessing one value for all (rev-vdW-DF2 was 50% off, and misses). The worst was four times too high, in a perfect layer that left its fragments no free site, and 3 more layers gave no value. The 10 chances that a precursor reacts at a collision were 4.2 decades off, too high in 8, which misses, and is no better than guessing one value for all (rev-vdW-DF2 was 4.0 decades off, too high in 8, and misses). About half of those references are our estimates from the dose that saturates a face, whereas the calculation is for its best site. The 12 chances that H₂ or CH₄ reacts at a collision with a metal were 1.6 decades off, too high in 12, which passes (rev-vdW-DF2 was 1.0 decades off, too high in 10, and passes). The 43 full layers' densities were 27% off, which misses. On metals the outcome was right for 42 of 43 molecules that react on heating, and 18 of 27 that leave whole, which misses. Another 5 of its slowest cases hadn't ended. No rate was checked for a precursor of Mo, Ru or Hf, on a native oxide, or for any precursor on a layer. These are calculated steps on ideal slabs, and no forecast of whether or where a film grows, even where the methods agree. A rule that we built on such steps called 22 of 50 published cases of selective deposition rightly (44%), where always saying “no selectivity” gets 25."], "members": [{"member": "amorphous Al₂O₃ with 7.2 OH per nm²", "note": "O–H* + APTES → O–Si(OEt)₂(C₃H₈N)* + EtOH. The bound molecule comes within 2.9 Å of its periodic image, so its energy includes that contact.", "r²SCAN+rVV10": 1.27, "rev-vdW-DF2": 1.23, "optB88-vdW": 1.31, "HSE06-D3(BJ)": 1.3, "ωB97M-V": 1.4}, {"member": "amorphous HfO₂ with 6.7 OH per nm²", "note": "O–H* + APTES → O–Si(OEt)₂(C₃H₈N)* + EtOH.", "r²SCAN+rVV10": 0.99, "rev-vdW-DF2": 1.01, "optB88-vdW": 1.04, "HSE06-D3(BJ)": 1.04, "ωB97M-V": 1.11}, {"member": "amorphous Si₃N₄ with 4.3 NH₂ and 4.3 NH per nm²", "note": "APTES → SiC₉H₂₃NO₃*, with new covalent bonds, with further changes of bonds. Bonds other than its own changed too, and the energies include that. Another reaction is quicker, but mostly turns back (APTES → C₉H₂₂NO₃Si* + H*, by N–H scission, opening one of the face's Si–N bonds). The bound molecule comes within 2.4 Å of its periodic image, so its energy includes that contact.", "r²SCAN+rVV10": 1.49, "rev-vdW-DF2": 1.47, "optB88-vdW": 1.53, "HSE06-D3(BJ)": 1.54, "ωB97M-V": 1.52}, {"member": "bare Cu(111)", "note": "APTES → C₉H₂₂NO₃Si* + H*, by C–H scission. Another proposed path, which might be lower, came to nothing in DFT. Another reaction is quicker, but mostly turns back (APTES → Si(OEt)₂(C₃H₈N)* + OEt*). Its cell is the wider one.", "r²SCAN+rVV10": 1.41, "rev-vdW-DF2": 1.55, "optB88-vdW": 1.64}, {"member": "bare Ru(0001)", "note": "APTES → C₉H₂₂NO₃Si* + H*, by C–H scission. The bound molecule comes within 2.4 Å of its periodic image, so its energy includes that contact.", "r²SCAN+rVV10": 0.39, "rev-vdW-DF2": 0.44, "optB88-vdW": 0.57}, {"member": "bare TiN(100)", "note": "APTES → Si(OEt)₂(C₃H₈N)* + OEt*. Its product is only a shoulder just past the saddle, and no settled form of it was found. The bound molecule comes within 2.7 Å of its periodic image, so its energy includes that contact.", "rev-vdW-DF2": 0.78, "optB88-vdW": 0.74}, {"member": "methylated amorphous SiO₂ (a model of SiOCH), with 2.8 Si–CH₃ and 1.4 OH per nm²", "note": "O–H* + APTES → O–Si(OEt)₂(C₃H₈N)* + EtOH.", "r²SCAN+rVV10": 1.2, "rev-vdW-DF2": 1.13, "optB88-vdW": 1.18, "HSE06-D3(BJ)": 1.33, "ωB97M-V": 1.24}]}, {"quantity": "the fastest reaction's effective free-energy barrier G at 250 °C and 10 Pa, in eV, such that its rate for a site is (kT/h) exp(−G/kT)", "methods_and_checks": ["Plane-wave PAW DFT on slabs in the DFT code. Learned potentials proposed the structures, r²SCAN+rVV10 converged them, and any other method is a single point on those. Energies have no zero-point terms. The fastest of the searched reactions is taken for each member, by transition-state theory at 250 °C and 10 Pa, so its sort can change along the series. No rate can exceed the gas's collisions with a site. A star marks what is bound to the surface, and an amorphous face is one small patch, whose sites may not be typical. A product can fall back until its by-product leaves, or until a further step uses it up, which is assumed to take a second. An H atom that splits off an arriving molecule on a metal is assumed not to return. This method's transition states missed our check against measurements: r²SCAN+rVV10 put 18 of 19, mostly of small molecules on silicon and metals, lower against the gas than experiments do, and was off by 0.38 eV on average (76% of their mean size, or 3.7 decades in a rate at 250 °C), and rev-vdW-DF2 by 0.30 eV (59%). A second check judged r²SCAN+rVV10's mean errors by pass marks that we fixed beforehand. Its measurements are mostly of small molecules, and its desorptions mostly of weakly bound ones, near 200 K. The 55 free-energy barriers to desorption from metals were 22% off, mostly too high, which passes, but is no better than guessing one value for all (rev-vdW-DF2 was 30% off, mostly too low, and misses). Without Au and Ag r²SCAN+rVV10's error is 32%, which would miss. The 31 on bare oxides and graphite were 18% off, which passes (rev-vdW-DF2 was 29% off, and misses). The 20 prefactors of desorption were 1.5 decades off, mostly too high, which only just passes, but is no better than guessing one value for all. The 16 free-energy barriers to a first reaction on metals were 26% off, mostly too low, which misses (rev-vdW-DF2 was 26% off, mostly too low, and misses). The 14 free-energy barriers to a layer's decomposition on metals were 51% off, mostly too high, which misses, and is no better than guessing one value for all (rev-vdW-DF2 was 50% off, and misses). The worst was four times too high, in a perfect layer that left its fragments no free site, and 3 more layers gave no value. The 10 chances that a precursor reacts at a collision were 4.2 decades off, too high in 8, which misses, and is no better than guessing one value for all (rev-vdW-DF2 was 4.0 decades off, too high in 8, and misses). About half of those references are our estimates from the dose that saturates a face, whereas the calculation is for its best site. The 12 chances that H₂ or CH₄ reacts at a collision with a metal were 1.6 decades off, too high in 12, which passes (rev-vdW-DF2 was 1.0 decades off, too high in 10, and passes). The 43 full layers' densities were 27% off, which misses. On metals the outcome was right for 42 of 43 molecules that react on heating, and 18 of 27 that leave whole, which misses. Another 5 of its slowest cases hadn't ended. No rate was checked for a precursor of Mo, Ru or Hf, on a native oxide, or for any precursor on a layer. These are calculated steps on ideal slabs, and no forecast of whether or where a film grows, even where the methods agree. A rule that we built on such steps called 22 of 50 published cases of selective deposition rightly (44%), where always saying “no selectivity” gets 25."], "members": [{"member": "amorphous Al₂O₃ with 7.2 OH per nm²", "note": "O–H* + APTES → O–Si(OEt)₂(C₃H₈N)* + EtOH. In r²SCAN+rVV10 that rate is 10^0.8 s⁻¹. The bound molecule comes within 2.9 Å of its periodic image, so its energy includes that contact.", "r²SCAN+rVV10": 1.27, "rev-vdW-DF2": 1.23, "optB88-vdW": 1.3, "HSE06-D3(BJ)": 1.29, "ωB97M-V": 1.4}, {"member": "amorphous HfO₂ with 6.7 OH per nm²", "note": "O–H* + APTES → O–Si(OEt)₂(C₃H₈N)* + EtOH. In r²SCAN+rVV10 that rate is 10^3.3 s⁻¹.", "r²SCAN+rVV10": 1.02, "rev-vdW-DF2": 1.15, "optB88-vdW": 1.07, "HSE06-D3(BJ)": 1.06, "ωB97M-V": 1.13}, {"member": "amorphous SiO₂ with 4.1 OH per nm²", "note": "APTES → SiC₉H₂₃NO₃(H)*, with what it took from the face in brackets. A path with no barrier was found. No value is given, since a reaction is crossed far faster than any lasts, so that the rate would rest on what happens next."}, {"member": "amorphous Si₃N₄ with 4.3 NH₂ and 4.3 NH per nm²", "note": "APTES → SiC₉H₂₃NO₃*, with new covalent bonds, with further changes of bonds. Bonds other than its own changed too, and the energies include that. Another reaction is quicker, but mostly turns back (APTES → C₉H₂₂NO₃Si* + H*, by N–H scission, opening one of the face's Si–N bonds). In r²SCAN+rVV10 that rate is 10^-4.4 s⁻¹. The bound molecule comes within 2.4 Å of its periodic image, so its energy includes that contact.", "r²SCAN+rVV10": 1.82, "rev-vdW-DF2": 1.91, "optB88-vdW": 1.67, "HSE06-D3(BJ)": 1.78, "ωB97M-V": 1.78}, {"member": "bare Cu(111)", "note": "APTES → C₉H₂₂NO₃Si* + H*, by C–H scission. Another proposed path, which might be lower, came to nothing in DFT. Another reaction is quicker, but mostly turns back (APTES → Si(OEt)₂(C₃H₈N)* + OEt*). No value is given, since a reaction is crossed far faster than any lasts, so that the rate would rest on what happens next. Its cell is the wider one."}, {"member": "bare Ru(0001)", "note": "APTES → C₉H₂₂NO₃Si* + H*, by C–H scission. In r²SCAN+rVV10 that rate is 10^4.2 s⁻¹. Even unreacted, the molecule stays bound for over a second. The bound molecule comes within 2.4 Å of its periodic image, so its energy includes that contact.", "r²SCAN+rVV10": 0.92, "rev-vdW-DF2": 0.92, "optB88-vdW": 0.92}, {"member": "bare TiN(100)", "note": "APTES → Si(OEt)₂(C₃H₈N)* + OEt*. Its product is only a shoulder just past the saddle, and no settled form of it was found. No value is given, since a reaction is crossed far faster than any lasts, so that the rate would rest on what happens next. Even unreacted, the molecule stays bound for over a second. The bound molecule comes within 2.7 Å of its periodic image, so its energy includes that contact."}, {"member": "bare W(110)", "note": "APTES → Si(OEt)₂(C₃H₈N)* + OEt*. In r²SCAN+rVV10 that rate is 10^4.2 s⁻¹. Even unreacted, the molecule stays bound for over a second. One of its paths starts from a minimum at about -3.2 eV in r²SCAN+rVV10, which lies below the bound molecule but wasn't counted as whole. A molecule that settles there is held more firmly, and may face higher barriers, than is given.", "r²SCAN+rVV10": 0.92, "rev-vdW-DF2": 0.92, "optB88-vdW": 0.92}, {"member": "methylated amorphous SiO₂ (a model of SiOCH), with 2.8 Si–CH₃ and 1.4 OH per nm²", "note": "O–H* + APTES → O–Si(OEt)₂(C₃H₈N)* + EtOH. In r²SCAN+rVV10 that rate is 10^-4.0 s⁻¹.", "r²SCAN+rVV10": 1.77, "rev-vdW-DF2": 1.85, "optB88-vdW": 1.53, "HSE06-D3(BJ)": 1.79, "ωB97M-V": 1.76}], "agreement": {"margin": 0.05, "all methods": {"on_each_member's_sign": {"agree": 6, "disagree": 0}, "on_each_pair's_order": {"agree": 13, "disagree": 0, "too_close_to_tell": 2}}, "rev-vdW-DF2 against r²SCAN+rVV10": {"on_each_member's_sign": {"agree": 6, "disagree": 0}, "on_each_pair's_order": {"agree": 13, "disagree": 0, "too_close_to_tell": 2}, "mean_difference": 0.0433, "mean_absolute_difference_as_percent_of_the_mean_size": 4.4, "mean_absolute_difference_in_changes_between_members_as_percent_of_their_mean_size": 16.4}, "optB88-vdW against r²SCAN+rVV10": {"on_each_member's_sign": {"agree": 6, "disagree": 0}, "on_each_pair's_order": {"agree": 13, "disagree": 0, "too_close_to_tell": 2}, "mean_difference": -0.0517, "mean_absolute_difference_as_percent_of_the_mean_size": 6.1, "mean_absolute_difference_in_changes_between_members_as_percent_of_their_mean_size": 27.3}, "HSE06-D3(BJ) against r²SCAN+rVV10": {"on_each_member's_sign": {"agree": 4, "disagree": 0}, "on_each_pair's_order": {"agree": 5, "disagree": 0, "too_close_to_tell": 1}, "mean_difference": 0.01, "mean_absolute_difference_as_percent_of_the_mean_size": 2.0, "mean_absolute_difference_in_changes_between_members_as_percent_of_their_mean_size": 8.3}, "ωB97M-V against r²SCAN+rVV10": {"on_each_member's_sign": {"agree": 4, "disagree": 0}, "on_each_pair's_order": {"agree": 5, "disagree": 0, "too_close_to_tell": 1}, "mean_difference": 0.0475, "mean_absolute_difference_as_percent_of_the_mean_size": 4.9, "mean_absolute_difference_in_changes_between_members_as_percent_of_their_mean_size": 21.7}}}]}